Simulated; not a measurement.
{"series": "Wet etching of Ge(GeH₃)₂F–H, with 3 further water molecules", "what_changes": "the etchant", "about": "These values are gathered from the members' own records, and the series may have further members that aren't given here. A pair of members is compared in the methods that have both. The methods disagree on it if two put it in opposite orders, each by more than any stated margin, and it's otherwise too close to tell if one is within that margin. Signs are counted likewise. A percentage is null where the mean size is within the margin. Agreement between methods doesn't show that they're right.", "quantities": [{"quantity": "the free-energy barrier at 25 °C, in kJ/mol, as the largest rise from the separate reactants, their complex or an intermediate", "methods_and_checks": ["Each cluster is a free molecule, whose name gives the bond that breaks after a dash, or as atoms 1 and 2 of its SMILES, and one step's rate isn't a film's etch rate. The functionals' values are def2-TZVPD single points by PySCF 2.15.1, in SMD water unless another continuum is named, on B3LYP-D4's structures, which a learned potential proposed, and with B3LYP-D4's vibrations. Any CCSD(T) is Psi4 1.11's DLPNO, with MP2's correction to the basis limit and ωB97M-V's solvation. The separate reactants are the cluster alone, and the etchant with its waters, each at 1 mol/L but for water, which is pure. Every method's barrier is along the path whose top is the lowest found by ωB97M-V, though it may start from a minimum beside that path, and every method's highest free energy is on that same path, which needn't be the lowest by the other methods. These calculations missed their check against measurements. ωB97M-V's barriers are 13 kJ/mol (17%) off on average for molecules in water, and order 49 of 53 clearly different pairs rightly, but its differences are about as far off as the measured ones are large. Against films' etch rates it's 27 kJ/mol (30%) off for Si, Ge and their compounds, and 44 (54%) too low for metals' oxides. It orders only 24 of 35 clear pairs of films rightly, and wrongly makes nitride faster than silica in dilute HF, and Ge slower than Si in H₂O₂.", {"for": ["OH⁻"], "about": "Water's own path also runs in such a bath, so a barrier above water's doesn't mean that this etchant slows the step."}, {"for": ["H₂O₂, as an oxidant", "HO₂⁻, as an oxidant", "peracetic acid, as an oxidant"], "about": "In our oxidations by peroxides, ωB97M-V is on average 14 kJ/mol (about 12% of the barrier) above CCSD(T) at 100 highest saddles whose O–O is over 1.7 Å, by up to 49, but on average level with it at 292 shorter ones. So a barrier with a long O–O is probably too high, and its choice between two mechanisms with unlike O–O lengths is unreliable."}, {"for": ["H₂O₂, as an oxidant", "HO₂⁻, as an oxidant", "peracetic acid, as an oxidant"], "about": "The products' complex is the lowest oxidised form that was found, which may lie further steps beyond the last saddle."}], "members": [{"member": "water", "note": "Associative.", "ωB97M-V": 140.7, "PBE0-D3(BJ)": 126.6, "r²SCAN-D4": 112.7, "LC-ωPBE-D3(BJ)": 138.7, "ωB97M-V in C-PCM": 148.2}, {"member": "OH⁻", "note": "Associative. Its record lists a doubt.", "ωB97M-V": 98.2, "PBE0-D3(BJ)": 93.5, "LC-ωPBE-D3(BJ)": 103.8, "ωB97M-V in C-PCM": 105.3}, {"member": "HF", "note": "Associative.", "ωB97M-V": 122.3, "PBE0-D3(BJ)": 114.3, "r²SCAN-D4": 100.7, "LC-ωPBE-D3(BJ)": 126.6, "ωB97M-V in C-PCM": 130.5}, {"member": "F⁻", "note": "Associative. Its record lists a doubt.", "ωB97M-V": 159.4, "PBE0-D3(BJ)": 150.8, "r²SCAN-D4": 135.0, "LC-ωPBE-D3(BJ)": 167.6, "ωB97M-V in C-PCM": 156.5}, {"member": "HF₂⁻", "note": "Associative.", "ωB97M-V": 128.0, "PBE0-D3(BJ)": 124.3, "r²SCAN-D4": 106.5, "LC-ωPBE-D3(BJ)": 138.5, "ωB97M-V in C-PCM": 126.6}, {"member": "H₂O₂, as an oxidant", "note": "Oxidation in several steps.", "ωB97M-V": 144.5, "PBE0-D3(BJ)": 132.5, "LC-ωPBE-D3(BJ)": 164.3, "ωB97M-V in C-PCM": 153.2}, {"member": "HO₂⁻, as an oxidant", "note": "Oxidation in several steps.", "ωB97M-V": 121.4, "PBE0-D3(BJ)": 103.7, "r²SCAN-D4": 69.1, "LC-ωPBE-D3(BJ)": 148.1, "ωB97M-V in C-PCM": 123.3}, {"member": "peracetic acid, as an oxidant", "note": "Oxidation in several steps. Its record lists a doubt.", "ωB97M-V": 124.8, "PBE0-D3(BJ)": 99.1, "r²SCAN-D4": 61.1, "LC-ωPBE-D3(BJ)": 147.1, "ωB97M-V in C-PCM": 130.9}]}, {"quantity": "the path's highest free energy above the separate reactants at 25 °C, in kJ/mol", "methods_and_checks": ["Each cluster is a free molecule, whose name gives the bond that breaks after a dash, or as atoms 1 and 2 of its SMILES, and one step's rate isn't a film's etch rate. The functionals' values are def2-TZVPD single points by PySCF 2.15.1, in SMD water unless another continuum is named, on B3LYP-D4's structures, which a learned potential proposed, and with B3LYP-D4's vibrations. Any CCSD(T) is Psi4 1.11's DLPNO, with MP2's correction to the basis limit and ωB97M-V's solvation. The separate reactants are the cluster alone, and the etchant with its waters, each at 1 mol/L but for water, which is pure. Every method's barrier is along the path whose top is the lowest found by ωB97M-V, though it may start from a minimum beside that path, and every method's highest free energy is on that same path, which needn't be the lowest by the other methods. These calculations missed their check against measurements. ωB97M-V's barriers are 13 kJ/mol (17%) off on average for molecules in water, and order 49 of 53 clearly different pairs rightly, but its differences are about as far off as the measured ones are large. Against films' etch rates it's 27 kJ/mol (30%) off for Si, Ge and their compounds, and 44 (54%) too low for metals' oxides. It orders only 24 of 35 clear pairs of films rightly, and wrongly makes nitride faster than silica in dilute HF, and Ge slower than Si in H₂O₂.", {"for": ["OH⁻"], "about": "Water's own path also runs in such a bath, so a barrier above water's doesn't mean that this etchant slows the step."}, {"for": ["H₂O₂, as an oxidant", "HO₂⁻, as an oxidant", "peracetic acid, as an oxidant"], "about": "In our oxidations by peroxides, ωB97M-V is on average 14 kJ/mol (about 12% of the barrier) above CCSD(T) at 100 highest saddles whose O–O is over 1.7 Å, by up to 49, but on average level with it at 292 shorter ones. So a barrier with a long O–O is probably too high, and its choice between two mechanisms with unlike O–O lengths is unreliable."}, {"for": ["H₂O₂, as an oxidant", "HO₂⁻, as an oxidant", "peracetic acid, as an oxidant"], "about": "The products' complex is the lowest oxidised form that was found, which may lie further steps beyond the last saddle."}], "members": [{"member": "water", "ωB97M-V": 140.7, "PBE0-D3(BJ)": 126.6, "r²SCAN-D4": 112.7, "LC-ωPBE-D3(BJ)": 138.7, "ωB97M-V in C-PCM": 148.2}, {"member": "OH⁻", "ωB97M-V": 93.5, "PBE0-D3(BJ)": 93.5, "LC-ωPBE-D3(BJ)": 103.3, "ωB97M-V in C-PCM": 90.3}, {"member": "HF", "ωB97M-V": 122.3, "PBE0-D3(BJ)": 114.3, "r²SCAN-D4": 100.7, "LC-ωPBE-D3(BJ)": 126.6, "ωB97M-V in C-PCM": 130.5}, {"member": "F⁻", "ωB97M-V": 159.4, "PBE0-D3(BJ)": 150.8, "r²SCAN-D4": 135.0, "LC-ωPBE-D3(BJ)": 167.6, "ωB97M-V in C-PCM": 156.5}, {"member": "HF₂⁻", "ωB97M-V": 128.0, "PBE0-D3(BJ)": 124.3, "r²SCAN-D4": 106.5, "LC-ωPBE-D3(BJ)": 138.5, "ωB97M-V in C-PCM": 126.6}, {"member": "H₂O₂, as an oxidant", "ωB97M-V": 144.5, "PBE0-D3(BJ)": 132.5, "LC-ωPBE-D3(BJ)": 164.3, "ωB97M-V in C-PCM": 153.2}, {"member": "HO₂⁻, as an oxidant", "ωB97M-V": 121.4, "PBE0-D3(BJ)": 103.7, "r²SCAN-D4": 68.7, "LC-ωPBE-D3(BJ)": 148.1, "ωB97M-V in C-PCM": 113.6}, {"member": "peracetic acid, as an oxidant", "ωB97M-V": 124.8, "PBE0-D3(BJ)": 99.1, "r²SCAN-D4": 61.1, "LC-ωPBE-D3(BJ)": 147.1, "ωB97M-V in C-PCM": 130.9}]}, {"quantity": "the free energy of the whole reaction with the neutral reagent, between separate molecules with no explicit water at 25 °C, in kJ/mol", "methods_and_checks": ["Each cluster is a free molecule, whose name gives the bond that breaks after a dash, or as atoms 1 and 2 of its SMILES, and one step's rate isn't a film's etch rate. The functionals' values are def2-TZVPD single points by PySCF 2.15.1, in SMD water unless another continuum is named, on B3LYP-D4's structures, which a learned potential proposed, and with B3LYP-D4's vibrations. Any CCSD(T) is Psi4 1.11's DLPNO, with MP2's correction to the basis limit and ωB97M-V's solvation. The separate reactants are the cluster alone, and the etchant with its waters, each at 1 mol/L but for water, which is pure.", "Against eight measured equilibria, ωB97M-V's net reactions are 28 kJ/mol (109%) too favourable for the four in which HF replaces a borate's OH, and 6 (47%) off on average for the rest.", {"for": ["HF"], "about": "Against the NBS tables (Wagman et al., J. Phys. Chem. Ref. Data 11, Suppl. 2, 1982), ωB97M-V in SMD hydrates a lone HF 14 kJ/mol (43%) too weakly, and a water 4 kJ/mol (16%) too strongly, which by itself makes the side with HF too high."}], "members": [{"member": "water", "ωB97M-V": -18.4, "PBE0-D3(BJ)": -12.3, "r²SCAN-D4": -24.5, "LC-ωPBE-D3(BJ)": -13.7, "CCSD(T)": -15.3, "ωB97M-V in C-PCM": -21.1}, {"member": "HF", "ωB97M-V": -46.9, "PBE0-D3(BJ)": -38.7, "r²SCAN-D4": -53.8, "LC-ωPBE-D3(BJ)": -40.5, "CCSD(T)": -39.3, "ωB97M-V in C-PCM": -44.7}, {"member": "H₂O₂, as an oxidant", "ωB97M-V": -375.9, "PBE0-D3(BJ)": -370.6, "r²SCAN-D4": -373.7, "LC-ωPBE-D3(BJ)": -375.7, "CCSD(T)": -385.6, "ωB97M-V in C-PCM": -368.6}, {"member": "peracetic acid, as an oxidant", "ωB97M-V": -379.3, "PBE0-D3(BJ)": -371.6, "r²SCAN-D4": -367.6, "LC-ωPBE-D3(BJ)": -380.1, "CCSD(T)": -386.2, "ωB97M-V in C-PCM": -370.1}], "agreement": {"margin": 4.0, "all methods": {"on_each_member's_sign": {"agree": 4, "disagree": 0}, "on_each_pair's_order": {"agree": 5, "disagree": 1}}, "PBE0-D3(BJ) against ωB97M-V": {"on_each_member's_sign": {"agree": 4, "disagree": 0}, "on_each_pair's_order": {"agree": 5, "disagree": 0, "too_close_to_tell": 1}, "mean_difference": 6.82, "mean_absolute_difference_as_percent_of_the_mean_size": 3.3, "mean_absolute_difference_in_changes_between_members_as_percent_of_their_mean_size": 0.7}, "r²SCAN-D4 against ωB97M-V": {"on_each_member's_sign": {"agree": 4, "disagree": 0}, "on_each_pair's_order": {"agree": 5, "disagree": 0, "too_close_to_tell": 1}, "mean_difference": 0.225, "mean_absolute_difference_as_percent_of_the_mean_size": 3.3, "mean_absolute_difference_in_changes_between_members_as_percent_of_their_mean_size": 4.5}, "LC-ωPBE-D3(BJ) against ωB97M-V": {"on_each_member's_sign": {"agree": 4, "disagree": 0}, "on_each_pair's_order": {"agree": 5, "disagree": 0, "too_close_to_tell": 1}, "mean_difference": 2.62, "mean_absolute_difference_as_percent_of_the_mean_size": 1.5, "mean_absolute_difference_in_changes_between_members_as_percent_of_their_mean_size": 1.8}, "CCSD(T) against ωB97M-V": {"on_each_member's_sign": {"agree": 4, "disagree": 0}, "on_each_pair's_order": {"agree": 5, "disagree": 0, "too_close_to_tell": 1}, "mean_difference": -1.48, "mean_absolute_difference_as_percent_of_the_mean_size": 3.3, "mean_absolute_difference_in_changes_between_members_as_percent_of_their_mean_size": 4.4}, "ωB97M-V in C-PCM against ωB97M-V": {"on_each_member's_sign": {"agree": 4, "disagree": 0}, "on_each_pair's_order": {"agree": 5, "disagree": 0, "too_close_to_tell": 1}, "mean_difference": 4.0, "mean_absolute_difference_as_percent_of_the_mean_size": 2.6, "mean_absolute_difference_in_changes_between_members_as_percent_of_their_mean_size": 2.9}}}]}